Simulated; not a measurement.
{"series": "Core levels of the products of the adsorption of fluorinating gases on hydroxylated monoclinic ZrO₂(-111), with 4.5 bridging OH per nm²", "what_changes": "the gas", "about": "These values are gathered from the members' own records, and the series may have further members that aren't given here. A pair of members is compared in the methods that have both. The methods disagree on it if two put it in opposite orders, each by more than any stated margin, and it's otherwise too close to tell if one is within that margin. Signs are counted likewise. A percentage is null where the mean size is within the margin. Agreement between methods doesn't show that they're right.", "quantities": [{"quantity": "F 1s binding energy from the clean face's vacuum level, in eV", "methods_and_checks": ["Plane-wave PAW DFT in VASP 6.6.1, as the difference of total energies with and without a core hole, corrected on a surface for the hole's periodic images. Each functional takes the same structure, which r²SCAN+rVV10 in our DFT code relaxed, mostly from a learned potential's proposal. Each element's binding energies are tied to one measured line, so the functionals' agreement on their size shows little, and it's their changes between members that test them. The runs have a frozen core, and on our test molecules r²SCAN's 2p shifts of Al, Si, P and S were on average 6 to 7% larger than all-electron PySCF's, by up to 0.6 eV, and some metals' were off by as large a share or more. A small shift whose initial- and final-state parts nearly cancel can be off by a larger one. A member with unlike atoms of an element gives the sort that its note names. Unless the quantity names an element, that atom can be of another element from one member to the next, as the one that binds comes first. Outside metals each face has its own zero, its vacuum level, so a change of binding energy between faces includes that of their potentials, and spectra wouldn't show it as it stands. Members can differ in their site and coverage, and their own records have the known errors."], "members": [{"member": "HF", "note": "1s of F, bonded to Zr of the surface; its sort is unchecked against measurements", "r²SCAN": 688.84, "HSE06": 688.76, "PBEsol": 688.88}, {"member": "F2", "note": "1s of F, bonded to Zr of the surface; its sort is unchecked against measurements", "r²SCAN": 688.48, "HSE06": 688.4, "PBEsol": 688.54}, {"member": "NF3", "note": "1s of F, bonded to Zr of the surface; the mean of 2 at 688.52 and 1 at 688.76 in r²SCAN; its own record has a doubt; its sort is unchecked against measurements. At least one line's energy was slow to settle, probably as electrons drifted into a level that the hole pulls down, so every functional's value may include some or all of that transfer.", "r²SCAN": 688.6, "HSE06": 688.57, "PBEsol": 688.65}, {"member": "ClF3", "note": "1s of F, bonded to Zr of the surface; its sort is unchecked against measurements", "r²SCAN": 688.59, "HSE06": 688.53, "PBEsol": 688.62}, {"member": "XeF2", "note": "1s of F, bonded to Zr of the surface; its sort is unchecked against measurements", "r²SCAN": 688.24, "HSE06": 688.15, "PBEsol": 688.32}], "agreement": {"margin": 0.1, "all methods": {"on_each_member's_sign": {"agree": 5, "disagree": 0}, "on_each_pair's_order": {"agree": 8, "disagree": 0, "too_close_to_tell": 2}}, "HSE06 against r²SCAN": {"on_each_member's_sign": {"agree": 5, "disagree": 0}, "on_each_pair's_order": {"agree": 9, "disagree": 0, "too_close_to_tell": 1}, "mean_difference": -0.068, "mean_absolute_difference_as_percent_of_the_mean_size": 0.0, "mean_absolute_difference_in_changes_between_members_as_percent_of_their_mean_size": 10.6}, "PBEsol against r²SCAN": {"on_each_member's_sign": {"agree": 5, "disagree": 0}, "on_each_pair's_order": {"agree": 8, "disagree": 0, "too_close_to_tell": 2}, "mean_difference": 0.052, "mean_absolute_difference_as_percent_of_the_mean_size": 0.0, "mean_absolute_difference_in_changes_between_members_as_percent_of_their_mean_size": 9.1}}}, {"quantity": "shift of the named atom's line from the free molecule's, in eV", "methods_and_checks": ["Plane-wave PAW DFT in VASP 6.6.1, as the difference of total energies with and without a core hole, corrected on a surface for the hole's periodic images. Each functional takes the same structure, which r²SCAN+rVV10 in our DFT code relaxed, mostly from a learned potential's proposal. Each element's binding energies are tied to one measured line, so the functionals' agreement on their size shows little, and it's their changes between members that test them. The runs have a frozen core, and on our test molecules r²SCAN's 2p shifts of Al, Si, P and S were on average 6 to 7% larger than all-electron PySCF's, by up to 0.6 eV, and some metals' were off by as large a share or more. A small shift whose initial- and final-state parts nearly cancel can be off by a larger one. A member with unlike atoms of an element gives the sort that its note names. Unless the quantity names an element, that atom can be of another element from one member to the next, as the one that binds comes first. Outside metals each face has its own zero, its vacuum level, so a change of binding energy between faces includes that of their potentials, and spectra wouldn't show it as it stands. Members can differ in their site and coverage, and their own records have the known errors."], "members": [{"member": "HF", "note": "1s of F, bonded to Zr of the surface; counted from free HF's F bonded to H; its sort is unchecked against measurements", "r²SCAN": -5.47, "HSE06": -5.55, "PBEsol": -5.43}, {"member": "F2", "note": "1s of F, bonded to Zr of the surface; counted from free F2's F bonded to F; its sort is unchecked against measurements", "r²SCAN": -8.26, "HSE06": -8.33, "PBEsol": -8.3}, {"member": "NF3", "note": "1s of F, bonded to Zr of the surface; the mean of 2 at -6.28 and 1 at -6.04 in r²SCAN; counted from free NF3's F bonded to N; its own record has a doubt; its sort is unchecked against measurements. At least one line's energy was slow to settle, probably as electrons drifted into a level that the hole pulls down, so every functional's value may include some or all of that transfer.", "r²SCAN": -6.2, "HSE06": -6.28, "PBEsol": -6.12}, {"member": "ClF3", "note": "2p3/2 of Cl in ClF, bonded to F, and to 2 O of the surface; counted from free ClF3's Cl bonded to 3 F; its own record has a doubt; its sort is unchecked against measurements. Its energy was slow to settle, probably as electrons drifted into a level that the hole pulls down, so every functional's value may include some or all of that transfer.", "r²SCAN": -4.9, "HSE06": -4.66, "PBEsol": -4.81}, {"member": "XeF2", "note": "1s of F, bonded to Zr of the surface; counted from free XeF2's F bonded to Xe; its sort is unchecked against measurements", "r²SCAN": -3.11, "HSE06": -3.06, "PBEsol": -3.15}], "agreement": {"margin": 0.1, "all methods": {"on_each_member's_sign": {"agree": 5, "disagree": 0}, "on_each_pair's_order": {"agree": 10, "disagree": 0}}, "HSE06 against r²SCAN": {"on_each_member's_sign": {"agree": 5, "disagree": 0}, "on_each_pair's_order": {"agree": 10, "disagree": 0}, "mean_difference": 0.012, "mean_absolute_difference_as_percent_of_the_mean_size": 1.9, "mean_absolute_difference_in_changes_between_members_as_percent_of_their_mean_size": 6.6}, "PBEsol against r²SCAN": {"on_each_member's_sign": {"agree": 5, "disagree": 0}, "on_each_pair's_order": {"agree": 10, "disagree": 0}, "mean_difference": 0.026, "mean_absolute_difference_as_percent_of_the_mean_size": 1.0, "mean_absolute_difference_in_changes_between_members_as_percent_of_their_mean_size": 3.3}}}, {"quantity": "shift from the substrate's own line, of a surface atom that the species has changed, in eV", "methods_and_checks": ["Plane-wave PAW DFT in VASP 6.6.1, as the difference of total energies with and without a core hole, corrected on a surface for the hole's periodic images. Each functional takes the same structure, which r²SCAN+rVV10 in our DFT code relaxed, mostly from a learned potential's proposal. Each element's binding energies are tied to one measured line, so the functionals' agreement on their size shows little, and it's their changes between members that test them. The runs have a frozen core, and on our test molecules r²SCAN's 2p shifts of Al, Si, P and S were on average 6 to 7% larger than all-electron PySCF's, by up to 0.6 eV, and some metals' were off by as large a share or more. A small shift whose initial- and final-state parts nearly cancel can be off by a larger one. A member with unlike atoms of an element gives the sort that its note names. Unless the quantity names an element, that atom can be of another element from one member to the next, as the one that binds comes first. Outside metals each face has its own zero, its vacuum level, so a change of binding energy between faces includes that of their potentials, and spectra wouldn't show it as it stands. Members can differ in their site and coverage, and their own records have the known errors."], "members": [{"member": "HF", "note": "3d5/2 of surface Zr bonded to 6 O, and to F of the species; its sort is unchecked against measurements", "r²SCAN": 0.16, "HSE06": 0.17, "PBEsol": 0.17}, {"member": "F2", "note": "3d5/2 of surface Zr bonded to 6 O, and to F of the species; its sort is unchecked against measurements", "r²SCAN": 0.2, "HSE06": 0.21, "PBEsol": 0.2}, {"member": "NF3", "note": "3d5/2 of surface Zr bonded to 6 O, and to F of the species; its sort is unchecked against measurements", "r²SCAN": 0.25, "HSE06": 0.28, "PBEsol": 0.24}, {"member": "ClF3", "note": "3d5/2 of surface Zr bonded to 6 O, and to F of the species; its sort is unchecked against measurements", "r²SCAN": 0.12, "HSE06": 0.12, "PBEsol": 0.13}, {"member": "XeF2", "note": "3d5/2 of surface Zr bonded to 7 O, and to F of the species; its sort is unchecked against measurements", "r²SCAN": 0.33, "HSE06": 0.36, "PBEsol": 0.3}], "agreement": {"margin": 0.1, "all methods": {"on_each_member's_sign": {"agree": 5, "disagree": 0}, "on_each_pair's_order": {"agree": 3, "disagree": 0, "too_close_to_tell": 7}}, "HSE06 against r²SCAN": {"on_each_member's_sign": {"agree": 5, "disagree": 0}, "on_each_pair's_order": {"agree": 4, "disagree": 0, "too_close_to_tell": 6}, "mean_difference": 0.016, "mean_absolute_difference_as_percent_of_the_mean_size": 7.5, "mean_absolute_difference_in_changes_between_members_as_percent_of_their_mean_size": 15.7}, "PBEsol against r²SCAN": {"on_each_member's_sign": {"agree": 5, "disagree": 0}, "on_each_pair's_order": {"agree": 3, "disagree": 0, "too_close_to_tell": 7}, "mean_difference": -0.004, "mean_absolute_difference_as_percent_of_the_mean_size": 5.7, "mean_absolute_difference_in_changes_between_members_as_percent_of_their_mean_size": 19.6}}}]}